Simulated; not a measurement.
{"property": "hyperfine couplings of a paramagnetic defect, as ESR and ENDOR would see them", "host": "bixbyite Y₂O₃", "formula": "Y2O3", "defect": "N on a site of O", "symbol": "N_O", "charge": 3, "spin_S": "1", "method": "Every coupling is calculated by DFT, and not measured, in the plane-wave PAW program VASP 6.6.1 (a patched build), with the tensors as in Szász, Hornos, Marsman and Gali (Phys. Rev. B 88, 075202). Each is under its method's name: the screened hybrid HSE06; DD-PBE0, an unscreened hybrid with a share of 1/ε∞ = 0.267 of exact exchange (with ε∞ from r²SCAN in our DFT code); the meta-GGA r²SCAN; or the GGA PBEsol. With less exact exchange a trapped carrier tends to spread further. The cell has 160 sites, on r²SCAN's lattice from our DFT code, with the Γ point alone, a cutoff of 400 eV and the PAW files N, O and Y_sv. The starting structure and the spin came from an earlier search over sites, shapes and spins, in r²SCAN and HSE06 in our DFT code. HSE06 relaxed it at that spin, aiming at forces under 0.05 eV/Å. Each method was then made self-consistent at that one structure and spin, from HSE06's orbitals. The contact term includes VASP's perturbative term for the core's polarisation at N and O, which VASP finds with a GGA's potential in every method. It leaves out the frozen core's polarisation at Y. The calculation is scalar-relativistic, with no spin–orbit coupling, and so has no g shift and no orbital term. It has no vibrations either. Nuclear spins, moments and abundances are from EasySpin's table, after Stone (IAEA INDC(NDS)-0658 and 0650).", "lab_check": "For nuclei other than transition-metal guests' own, the method passed its check against 73 measured couplings of 45 centres: HSE06's median error in a coupling's size was 7%, with 65 within 30%. DD-PBE0's was 7%, r²SCAN's 10% and PBEsol's 19%. HSE06's median error in 16 measured quadrupole couplings' sizes was 8%, and 58 of 71 centres had the point group of their source's model. Signs weren't checked, and many of the measured values were read from abstracts or from others' tables. Another 8 measured centres have no finished calculation.", "known_error": "In tests in HSE06 on a few centres, the largest coupling of the atom with the most spin changed by up to 7% in a cell twice as large (5 centres, in SiC, AlN, Si₃N₄ and HfO₂), by up to 3% with a higher cutoff and finer grids (9 centres), and by under 1% when relaxed further (10). In the first two of those tests, weaker couplings changed by up to 11% and 6%. All of those were at the Γ point. For five more centres in smaller cells of InGaZnO₄, In₂O₃ and ZnO, three of them at a mean-value point, the higher cutoff and finer grids changed none by over 4%. In narrower gaps the spin reaches further, and the errors are larger: for Se⁺ in Si, in PBEsol, 512 sites on a mesh changed the nearest Si's coupling by about 20%, and a weaker one by over a factor of two. Each PAW file was tested on a few small radicals or free ions, against all-electron X2C in PySCF in the same functional, with the coupling's operator by our own code. Each isotope below has VASP's error in a for the worst test with s-like spin, and for the worst with pure p or d spin, whose a comes from polarisation alone, where there was such a test. Those errors are percentages of the all-electron HSE06 value, and a positive one lies on the side away from zero. With p or d spin, much of r²SCAN's and PBEsol's difference from HSE06 in a is this error in the core's treatment, so b and the atoms' spins compare the functionals more fairly. The field gradients weren't tested in that way. Quadrupole couplings of B, Zn, Ga, Ge and In may be somewhat off. Searching 61 defects again, with three times the random moves, found a lower state at 7 of their 183 stable charges (4%).", "definitions": "Couplings are for H = S·A·I, with the state's whole spin S, and include the sign of the isotope's magnetic moment. The isotropic part a is the contact term. The axial part b is half of the dipolar principal value of largest size, so an axial tensor has a + 2b along its axis and a − b across it. At g = 2, 28.0 MHz splits a line by 1 mT. Vzz is the electric field gradient's principal value of largest size, and η is |Vxx − Vyy|/|Vzz|. In the methods other than HSE06, b and Vzz are from the principal values whose axes lie nearest to HSE06's. An atom's spin is the net spin, in electrons, of all the space that is nearer to it than to any other atom, so a vacancy's is shared among its neighbours. The parts by angular momentum are those within its PAW sphere, which misses much of a diffuse orbital and can take in some of a neighbour's. Places are in Å from the defect's middle. They and the axes are in the Cartesian frame of the primitive cell below. A small v is a vacancy.", "notes": ["In the search this charge was never the lowest, at any Fermi level in the gap, so it would be seen only out of equilibrium, as after light or irradiation."], "structure_in_HSE06": {"in_words": "One N lies between the sites, with 1 O at 1.26 Å and 3 Y at 2.45 to 2.72 Å. A 4-fold site of O is empty, 1.10 Å from the N. Of the host's other atoms, these have drawn apart: Y–O from 2.33 to 3.36 Å.", "atoms_as_element_x_y_z_spin": ["N 0.35 0.38 0.19 1.31", "O 1.19 1.31 0.07 0.53", "Y 0.70 0.78 -2.20 0.02", "Y 0.77 -2.01 1.33 0.01", "Y -2.11 0.52 1.34 0.01", "Y -1.70 -1.99 -1.55 0.00", "O -3.05 -0.77 -0.26 0.00", "O -0.79 -3.14 0.13 0.00", "O -0.70 -0.81 2.59 0.03", "O -0.82 -0.51 -3.00 0.01", "O -0.81 2.09 2.27 0.01", "O 2.21 -0.54 2.28 0.01"]}, "spin_on_all_atoms_by_element": {"HSE06": {"N": 1.3, "O": 0.64, "Y": 0.06}, "DD-PBE0": {"N": 1.31, "O": 0.63, "Y": 0.06}, "r²SCAN": {"N": 1.27, "O": 0.68, "Y": 0.06}, "PBEsol": {"N": 1.19, "O": 0.73, "Y": 0.08}}, "isotopes": {"¹⁴N": {"I": "1", "γ/2π_MHz/T": 3.078, "Q_barn": 0.02044, "natural_abundance_percent": 99.632, "tests_on_radicals": {"with s-like spin": {"all_electron_a_in_HSE06_MHz": 127, "VASP's_error_percent": {"HSE06": 2, "r²SCAN": 13, "PBEsol": 5}}, "with pure p spin": {"all_electron_a_in_HSE06_MHz": 26.2, "VASP's_error_percent": {"HSE06": 6, "r²SCAN": 67, "PBEsol": 22}}, "VASP's_error_in_b_in_HSE06_percent": 3}}, "¹⁷O": {"I": "5/2", "γ/2π_MHz/T": -5.774, "Q_barn": -0.0256, "natural_abundance_percent": 0.038, "tests_on_radicals": {"with s-like spin": {"all_electron_a_in_HSE06_MHz": -275, "VASP's_error_percent": {"HSE06": 3, "r²SCAN": 15, "PBEsol": 6}}, "with pure p spin": {"all_electron_a_in_HSE06_MHz": -58.8, "VASP's_error_percent": {"HSE06": 5, "r²SCAN": 69, "PBEsol": 19}}, "VASP's_error_in_b_in_HSE06_percent": 2}}, "⁸⁹Y": {"I": "1/2", "γ/2π_MHz/T": -2.095, "natural_abundance_percent": 100.0, "tests_on_radicals": {"with pure d spin": "none", "with s-like spin": {"all_electron_a_in_HSE06_MHz": -782, "VASP's_error_percent": {"HSE06": 3, "r²SCAN": 4, "PBEsol": 3}}, "VASP's_error_in_b_in_HSE06_percent": 8}}}, "about_the_shells": "No symmetry was imposed on the runs. The approximate point group has those of the crystal's operations that keep the nearby atoms within 0.07 Å (0.2 Å in a flexible network, if its bonds match), and the main spins and their couplings within 15%, in HSE06 or on a mesh if one was run. Spins and tensors are averaged over it, since the supercell and its k-point often have less symmetry than the defect. Where they split like nuclei by more than that, the group found is too low. A shell is the nuclei of one element that lie about as far from the defect's middle and whose principal values match within about 5% of the largest, by symmetry or by chance. Its values are their mean, and its place, neighbours and axis are those of one of them. Only the defect's own atoms, those with the most spin and the most strongly coupled are given, and none that lies nearly as close to the defect's image in the next cell. The values are for one frozen structure, whose spin can be gathered on fewer atoms than ESR finds. A real centre that hops or tunnels between like distortions shows their average, and one on another of the host's sites may differ.", "approximate_point_group": "C1", "shells": [{"nucleus": "¹⁴N", "count": 1, "role": "the defect's own and the one with the most spin in HSE06", "place_Å": "0.35 0.38 0.19", "neighbours": "1 O at 1.26 Å and 3 Y at 2.45 to 2.72 Å", "spin_on_each_atom": {"HSE06": 1.305, "DD-PBE0": 1.312, "r²SCAN": 1.269, "PBEsol": 1.192}, "spin_in_its_sphere_in_HSE06": {"s": 0.03, "p": 0.86}, "isotropic_a_MHz": {"HSE06": 20.7, "DD-PBE0": 21.2, "r²SCAN": 37.3, "PBEsol": 13.0}, "core's_part_of_a_in_HSE06_MHz": -34.8, "axial_b_MHz": {"HSE06": -18.3, "DD-PBE0": -18.4, "r²SCAN": -18.1, "PBEsol": -16.0}, "principal_values_in_HSE06_MHz": [39.8, 38.1, -15.8], "axis_of_b_in_HSE06": "0.67 0.74 -0.04", "quadrupole_coupling_eQVzz/h_MHz": {"HSE06": 1.99, "DD-PBE0": 1.96, "r²SCAN": 2.28, "PBEsol": 2.23}, "η_in_HSE06": 0.04}, {"nucleus": "¹⁷O", "count": 1, "place_Å": "1.19 1.31 0.07", "from_the_nearest_atom_with_the_most_spin_Å": 1.26, "neighbours": "1 N at 1.26 Å and 3 Y at 2.38 to 2.65 Å", "spin_on_each_atom": {"HSE06": 0.528, "DD-PBE0": 0.527, "r²SCAN": 0.523, "PBEsol": 0.527}, "spin_in_its_sphere_in_HSE06": {"s": 0.008, "p": 0.415}, "isotropic_a_MHz": {"HSE06": -23.8, "DD-PBE0": -24.5, "r²SCAN": -36.0, "PBEsol": -8.02}, "core's_part_of_a_in_HSE06_MHz": 38.7, "axial_b_MHz": {"HSE06": 24.0, "DD-PBE0": 24.1, "r²SCAN": 23.7, "PBEsol": 22.6}, "principal_values_in_HSE06_MHz": [-50.6, -45.0, 24.3], "axis_of_b_in_HSE06": "0.67 0.74 -0.11", "quadrupole_coupling_eQVzz/h_MHz": {"HSE06": -7.83, "DD-PBE0": -7.87, "r²SCAN": -7.85, "PBEsol": -7.27}, "η_in_HSE06": 0.03}, {"nucleus": "¹⁷O", "count": 1, "place_Å": "-0.70 -0.81 2.59", "from_the_nearest_atom_with_the_most_spin_Å": 2.88, "neighbours": "4 Y at 2.28 to 2.31 Å", "spin_on_each_atom": {"HSE06": 0.029, "DD-PBE0": 0.029, "r²SCAN": 0.038, "PBEsol": 0.045}, "spin_in_its_sphere_in_HSE06": {"s": 0.001, "p": 0.027}, "isotropic_a_MHz": {"HSE06": -2.75, "DD-PBE0": -2.75, "r²SCAN": -3.64, "PBEsol": -2.03}, "core's_part_of_a_in_HSE06_MHz": 2.18, "axial_b_MHz": {"HSE06": -2.81, "DD-PBE0": -2.74, "r²SCAN": -3.44, "PBEsol": -3.74}, "principal_values_in_HSE06_MHz": [-8.38, 0.08, 0.05], "axis_of_b_in_HSE06": "-0.39 -0.47 0.79", "quadrupole_coupling_eQVzz/h_MHz": {"HSE06": 1.02, "DD-PBE0": 1.02, "r²SCAN": 1.15, "PBEsol": 1.13}, "η_in_HSE06": 0.7}, {"nucleus": "⁸⁹Y", "count": 1, "place_Å": "0.70 0.78 -2.20", "from_the_nearest_atom_with_the_most_spin_Å": 2.45, "neighbours": "5 O at 2.15 to 2.38 Å and 1 N at 2.45 Å", "spin_on_each_atom": {"HSE06": 0.023, "DD-PBE0": 0.023, "r²SCAN": 0.023, "PBEsol": 0.031}, "spin_in_its_sphere_in_HSE06": {"s": -0.002, "p": 0.014, "d": 0.014, "f": 0.007}, "isotropic_a_MHz": {"HSE06": 4.31, "DD-PBE0": 4.39, "r²SCAN": 3.79, "PBEsol": 2.57}, "axial_b_MHz": {"HSE06": -2.2, "DD-PBE0": -2.19, "r²SCAN": -2.34, "PBEsol": -2.44}, "principal_values_in_HSE06_MHz": [6.61, 6.41, -0.08], "axis_of_b_in_HSE06": "0.64 0.69 -0.32"}, {"nucleus": "⁸⁹Y", "count": 1, "place_Å": "0.77 -2.01 1.33", "from_the_nearest_atom_with_the_most_spin_Å": 2.68, "neighbours": "5 O at 2.12 to 2.28 Å and 1 N at 2.68 Å", "spin_on_each_atom": {"HSE06": 0.011, "DD-PBE0": 0.011, "r²SCAN": 0.009, "PBEsol": 0.013}, "spin_in_its_sphere_in_HSE06": {"p": 0.008, "d": 0.003, "f": 0.002}, "isotropic_a_MHz": {"HSE06": -1.86, "DD-PBE0": -1.91, "r²SCAN": -1.72, "PBEsol": -1.69}, "axial_b_MHz": {"HSE06": -1.1, "DD-PBE0": -1.09, "r²SCAN": -1.18, "PBEsol": -1.2}, "principal_values_in_HSE06_MHz": [-4.05, -0.8, -0.72], "axis_of_b_in_HSE06": "-0.17 0.82 -0.55"}, {"nucleus": "¹⁷O", "count": 1, "place_Å": "2.21 -0.54 2.28", "from_the_nearest_atom_with_the_most_spin_Å": 2.94, "neighbours": "4 Y at 2.24 to 2.35 Å", "spin_on_each_atom": {"HSE06": 0.012, "DD-PBE0": 0.011, "r²SCAN": 0.015, "PBEsol": 0.019}, "spin_in_its_sphere_in_HSE06": {"p": 0.01}, "isotropic_a_MHz": {"HSE06": -1.05, "DD-PBE0": -1.02, "r²SCAN": -1.49, "PBEsol": -0.96}, "core's_part_of_a_in_HSE06_MHz": 0.84, "axial_b_MHz": {"HSE06": -1.29, "DD-PBE0": -1.26, "r²SCAN": -1.56, "PBEsol": -1.72}, "principal_values_in_HSE06_MHz": [-3.63, 0.28, 0.2], "axis_of_b_in_HSE06": "0.59 -0.34 0.73", "quadrupole_coupling_eQVzz/h_MHz": {"HSE06": -0.81, "DD-PBE0": -0.81, "r²SCAN": -0.91, "PBEsol": -0.89}, "η_in_HSE06": 0.49}, {"nucleus": "⁸⁹Y", "count": 1, "place_Å": "-2.11 0.52 1.34", "from_the_nearest_atom_with_the_most_spin_Å": 2.72, "neighbours": "5 O at 2.15 to 2.30 Å and 1 N at 2.72 Å", "spin_on_each_atom": {"HSE06": 0.01, "DD-PBE0": 0.01, "r²SCAN": 0.009, "PBEsol": 0.013}, "spin_in_its_sphere_in_HSE06": {"p": 0.007, "d": 0.003, "f": 0.002}, "isotropic_a_MHz": {"HSE06": -1.59, "DD-PBE0": -1.63, "r²SCAN": -1.55, "PBEsol": -1.7}, "axial_b_MHz": {"HSE06": -0.97, "DD-PBE0": -0.97, "r²SCAN": -1.05, "PBEsol": -1.05}, "principal_values_in_HSE06_MHz": [-3.54, -0.63, -0.59], "axis_of_b_in_HSE06": "0.82 0.12 -0.56"}, {"nucleus": "⁸⁹Y", "count": 1, "place_Å": "0.63 3.56 1.33", "from_the_nearest_atom_with_the_most_spin_Å": 3.39, "neighbours": "6 O at 2.13 to 2.63 Å", "spin_on_each_atom": {"HSE06": 0.005, "DD-PBE0": 0.005, "r²SCAN": 0.005, "PBEsol": 0.007}, "spin_in_its_sphere_in_HSE06": {"s": 0.001, "p": 0.004, "d": 0.002, "f": 0.001}, "isotropic_a_MHz": {"HSE06": -2.23, "DD-PBE0": -2.23, "r²SCAN": -2.65, "PBEsol": -2.63}, "axial_b_MHz": {"HSE06": -0.54, "DD-PBE0": -0.53, "r²SCAN": -0.6, "PBEsol": -0.64}, "principal_values_in_HSE06_MHz": [-3.31, -1.69, -1.68], "axis_of_b_in_HSE06": "-0.16 0.84 0.52"}], "zero_field_splitting": {"about": "It's for H = D(Sz² − S(S+1)/3) + E(Sx² − Sy²), and has only the electrons' magnetic dipole interaction, in one spin-polarised determinant. That leaves out spin–orbit coupling, which matters beside heavier atoms, or where two spins share one atom or a diatomic. It isn't corrected for spin contamination, which can change it by tens of per cent. A D or an E under about 150 MHz can be wholly the supercell's, and where E is near D/3, D's sign means little. Unless symmetry makes it zero, a small E beside a large D is rough, and is given only as a bound. It missed its check against 8 measured centres in diamond, SiC and h-BN: HSE06's median error in D's size was 42%, with 6 too large, and PBEsol's was 23%.", "D_MHz": {"HSE06": 36805, "DD-PBE0": 37237, "r²SCAN": 36350, "PBEsol": 29144}, "size_of_E_MHz": {"HSE06": "under 510", "DD-PBE0": "under 510", "r²SCAN": "under 490", "PBEsol": "under 410"}, "axis_in_HSE06": "0.67 0.74 -0.06"}, "agreement_between_methods": {"about": "Each is against HSE06. The overlap is 1 − Σ|s − s′|/Σ(|s| + |s′|) over all atoms, and is 1 where their spins are the same. The counts and the mean are over the shells above that have a principal value of 5 MHz or more in HSE06, and the mean is of the changes' sizes, in the principal value whose axis lies nearest to that of HSE06's largest. DD-PBE0 has nearly HSE06's share of exact exchange in this host, so their agreement is little test.", "DD-PBE0": {"overlap_of_the_atoms'_spins": 1.0, "shells_with_the_same_sign_of_a": "4 of 4", "same_strongest_shell": true, "mean_change_in_the_largest_principal_value_percent": 1}, "r²SCAN": {"overlap_of_the_atoms'_spins": 0.98, "shells_with_the_same_sign_of_a": "4 of 4", "same_strongest_shell": true, "mean_change_in_the_largest_principal_value_percent": 25}, "PBEsol": {"overlap_of_the_atoms'_spins": 0.94, "shells_with_the_same_sign_of_a": "4 of 4", "same_strongest_shell": true, "mean_change_in_the_largest_principal_value_percent": 23}}, "host_crystal": {"space_group": "Ia-3", "primitive_cell_Å": ["5.3045 5.3045 5.3045", "5.3045 -5.3045 -5.3045", "-5.3045 5.3045 -5.3045"], "supercell_matrix": [[-1, 1, 0], [0, -1, 1], [1, 2, 1]], "nearest_image_Å": 15}, "run_times": ["a rough start in PBEsol or PBEsol+U, an HSE06 relaxation, and the couplings in HSE06 and then in the three other methods, in VASP (160 atoms): 10,430 s on 32 vCPUs (AMD EPYC)."]}